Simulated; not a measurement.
{"formula": "La3Pt2In3", "space_group": "P-62m", "property": "plasma frequency and Fermi velocity", "method": {"name": "r²SCAN", "program": "The DFT code and BoltzTraP2 26.3.1", "known_error": "In our tests on 28 metals, its plasma frequencies missed the measured ones by 13% in the median and were mostly too high, most of all in the magnets Fe and FeSn, at 1.7 and 2.6 times the measured."}, "notes": ["BoltzTraP2 interpolated the bands from 228 irreducible k-points. The sums over the Fermi surface are at 300 K, without spin–orbit coupling. The plasma frequency is Drude's, unscreened. All electrons are taken to have one mean free path λ, which isn't calculated. Correlations that make electrons heavier are left out."], "structure": {"cell": {"a": 7.902, "c": 3.916}, "sites": [["La", "3f", 0.4192, 0, 0], ["Pt", "2d", "1/3", "2/3", 0.5], ["In", "3g", 0.7727, 0, 0.5]], "relaxed_in": "r²SCAN", "starting_structure": "a calculated one from the Alexandria database"}, "values": {"plasma_frequency_eV": 3.25, "rms_fermi_velocity_1e5_m_per_s": 3.99, "resistivity_times_mean_free_path_1e-16_ohm_m2": 20.2, "lowest_plasma_frequency_eV": 2.63, "highest_plasma_frequency_eV": 4.23, "resistivity_times_mean_free_path_along_best_axis_1e-16_ohm_m2": 11.9, "resistivity_times_mean_free_path_along_worst_axis_1e-16_ohm_m2": 31.1}, "ground_state": {"method": "r²SCAN", "program": "dft", "energy_above_hull_meV_per_atom": 42, "magnetic_order": "none"}, "notes_on_the_results": {"notes": ["The plasma frequency is 2.63 eV in the ab plane and 4.23 along c, with a root mean square of 3.25. On their own k-mesh, these sums have 0.67 states per eV and atom at the Fermi level.", "The resistivity times λ is 31.1 × 10⁻¹⁶ Ω m² in the ab plane and 11.9 along c, with a harmonic mean of 20.2."]}, "run_times": {"this_property": ["r²SCAN single point with band energies, 2 runs (8 atoms, 250 k-points): 24 s (bands at 49 k-points) and 37 s (bands at 108 k-points) on 4 vCPUs (AMD EPYC).", "r²SCAN single point with band energies, 3 runs (8 atoms, 250 k-points): from 14 s (bands at 228 k-points) to 28 s (bands at 320 k-points) on 16 vCPUs (AMD EPYC), summing to 66 s.", "BoltzTraP2, band interpolation and Boltzmann transport, 3 runs (8 atoms, 8 bands): from 5 s (49 irreducible k-points) to 5 s (228 irreducible k-points) on 4 vCPUs (AMD EPYC), summing to 15 s.", "Together these used 23 vCPU-minutes."]}}